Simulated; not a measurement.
{"material": "amorphous Sb₃₆Ge₂₂S₄₂", "nominal_atomic_percent": {"Ge": 22.0, "S": 42.0, "Sb": 36.0}, "how_its_cells_were_made": "A learned potential (a NEP) cooled 6 melts of about 100 atoms (starting temperature 1200 K) at 0.7 K/ps, under 0.3 GPa, and another, PET-MAD, annealed them. VASP, in r²SCAN+rVV10 without spin, then relaxed each glass's atoms and volume at 0 K. The melts were cooled under a load, which was chosen to bring six trial glasses near their measured densities. So fast a quench leaves more disorder than a real glass has, and the composition may really crystallise or unmix.", "cell": "Number 3 of 6. One cell's values scatter about the glass's.", "atoms_in_the_cell": {"Ge": 22, "S": 42, "Sb": 36}, "structure": {"method": "A learned potential's quench, last relaxed in r²SCAN+rVV10 by our DFT code.", "cubic_cell_side_angstrom": 13.939, "positions_angstrom": {"Ge": [[0.82, 5.69, 9.25], [5.29, 13.17, 0.69], [10.11, 0.14, 3.15], [12.89, 2.77, 9.08], [2.51, 1.49, 2.99], [8.57, 2.92, 12.61], [13.88, 7.52, 6.37], [2.02, 4.32, 0.74], [1.53, 13.63, 5.47], [6.09, 2.15, 9.58], [8.83, 9.19, 9.85], [7.68, 5.32, 3.85], [5.03, 7.41, 5.06], [5.21, 3.86, 6.73], [2.89, 11.58, 12.3], [5.22, 10.7, 12.0], [1.5, 4.24, 7.47], [13.93, 6.47, 12.42], [0.35, 5.38, 3.46], [10.65, 9.08, 3.87], [8.41, 13.9, 6.5], [8.31, 11.61, 9.43]], "S": [[9.83, 11.07, 12.3], [2.98, 13.14, 0.09], [10.39, 12.41, 8.94], [6.48, 0.09, 5.06], [2.37, 3.93, 2.93], [2.54, 1.66, 5.28], [2.26, 9.93, 1.46], [12.7, 10.51, 6.38], [13.89, 5.04, 5.96], [5.22, 11.39, 2.18], [4.99, 1.83, 7.6], [1.1, 7.71, 8.42], [7.23, 12.11, 7.53], [2.95, 12.27, 4.41], [4.74, 3.63, 10.63], [2.21, 12.87, 10.55], [4.06, 7.18, 2.85], [3.98, 4.65, 13.74], [13.76, 12.09, 13.5], [5.82, 3.88, 4.55], [12.68, 3.8, 2.65], [11.28, 2.07, 7.72], [1.66, 5.33, 11.25], [0.88, 6.23, 0.64], [6.67, 5.04, 7.91], [5.55, 0.07, 10.58], [4.74, 1.22, 2.11], [4.92, 10.42, 9.73], [3.3, 5.0, 6.44], [0.98, 12.87, 7.44], [7.86, 8.54, 11.79], [0.95, 2.21, 8.17], [0.88, 2.64, 13.73], [12.58, 5.03, 9.25], [7.31, 7.44, 4.57], [5.03, 9.73, 5.36], [6.69, 2.1, 13.51], [8.18, 13.38, 2.03], [13.47, 13.69, 4.42], [10.08, 12.59, 4.86], [7.97, 8.03, 8.1], [9.64, 2.09, 4.21]], "Sb": [[0.6, 9.82, 12.69], [6.91, 1.69, 3.25], [4.28, 8.25, 12.85], [12.96, 10.18, 3.01], [6.23, 6.75, 11.35], [11.63, 4.44, 12.32], [10.16, 3.48, 0.72], [10.82, 11.17, 0.69], [9.66, 6.67, 0.98], [9.59, 0.99, 11.08], [4.36, 2.43, 12.71], [13.69, 1.7, 1.83], [13.35, 10.25, 10.02], [9.01, 4.91, 10.89], [9.85, 5.23, 5.6], [8.71, 2.69, 8.93], [5.81, 8.04, 1.39], [11.75, 2.97, 5.31], [1.45, 8.58, 3.45], [1.19, 12.12, 1.7], [7.2, 11.6, 3.56], [7.47, 12.57, 11.85], [11.19, 0.69, 0.68], [12.47, 12.95, 6.59], [10.33, 9.81, 6.42], [11.69, 12.29, 11.06], [12.37, 1.78, 11.51], [5.67, 7.3, 8.46], [2.65, 10.17, 5.66], [8.82, 9.54, 1.95], [11.34, 7.34, 7.44], [7.04, 5.45, 1.2], [12.3, 8.78, 0.53], [11.34, 8.21, 10.2], [11.23, 6.54, 3.44], [4.07, 12.6, 9.0]]}}, "density": {"method": "The volume that VASP's r²SCAN+rVV10 gave after the learned potential's quench.", "known_error": "It was about 4% under the measured density in 32 chalcogenide glasses and films.", "g_per_cm3": 4.49}, "thermal_conductivity": {"method": "Calculated by the harmonic theory of Allen and Feldman, in r²SCAN+rVV10 without spin, by our plane-wave PAW DFT code. That relaxed the cell's atoms again at its volume, to 0.003 eV/Å, and found its force constants by perturbation theory, at 300 eV and Γ. They were interpolated to 4×4×4 wavevectors. The long-ranged forces of the Born charges are left out in this cell, where the filled and empty levels at that k-point, which may be a defect's, lie within 0.5 eV, and the levels there are smeared by 0.05 eV. A mode's diffusivity sums its couplings to the others by the heat flux, and we gave that sum's delta function a Gaussian's standard deviation of 0.46 meV, which is four spacings of the lower half of the modes. The modes have Bose–Einstein statistics, and the structure is frozen at every temperature. Anharmonicity, the long free paths of sound waves, any electrons' heat and a film's interfaces are left out.", "known_error": "It usually reads low, and it failed its check on changes. For about 35 chalcogenide glasses and films at room temperature, it gave a median of about 0.75 of the measured value, and 0.6 to 1.15 for eight in ten. Most bulk selenides read about 0.7, as did Ge₂Sb₂Te₅, the best-measured film, while one laboratory's films and two Te-rich glasses mostly read high. It followed the changes among bulk Ge–Ga–Se glasses, but among like tellurides it did worse than assuming none. Other temperatures are unchecked, and many such glasses soften or crystallise below 600 K.", "at_300_k_w_per_m_k": 0.178, "along_x_y_and_z_at_300_k_w_per_m_k": [0.188, 0.172, 0.173], "by_temperature_w_per_m_k": {"100 K": 0.156, "150 K": 0.168, "200 K": 0.173, "250 K": 0.176, "300 K": 0.178, "400 K": 0.18, "500 K": 0.181, "600 K": 0.181}}, "run_times": ["r²SCAN+rVV10 relaxation, perturbation theory and Allen–Feldman sums in our DFT code (100 atoms): 736 s on 16 vCPUs (AMD EPYC)."]}